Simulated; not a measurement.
{"formula": "Ca2Pd2Au15", "space_group": "R-3m", "property": "Mössbauer parameters", "of": {"nucleus": "197Au"}, "method": {"name": "r²SCAN", "program": "dft", "known_error": "Those of linear gold(I) were 11 to 38% too small, and those of square-planar gold(III) up to 1.9 mm/s off, most of all where the measured one is near zero."}, "notes": ["Spin–orbit coupling is left out, which can move the gradients at and beside Au. In our tests it moved some heavy elements' by next to nothing, and Bi's in Bi₂Se₃ by over half."], "structure": {"cell": {"a": 9.521, "c": 13.982}, "sites": [["Ca", "6c", 0, 0, 0.3278], ["Pd", "6c", 0, 0, 0.0992], ["Au", "9d", 0.5, 0, 0.5], ["Au", "18f", 0.3026, 0, 0], ["Au", "18h", 0.1644, 0.8356, 0.4835]], "relaxed_in": "r²SCAN", "starting_structure": "a calculated one from the Alexandria database"}, "values": {"sites": {"Au1": {"isomer_shift_mm_per_s": null, "quadrupole_splitting_mm_per_s": 1.69, "Vzz_1e21_V_per_m2": 15.0, "asymmetry": 0.6, "Vzz_axis": "at 71° to its shortest bond (to Au)"}, "Au2": {"isomer_shift_mm_per_s": null, "quadrupole_splitting_mm_per_s": -1.74, "Vzz_1e21_V_per_m2": -16.2, "asymmetry": 0.31, "Vzz_axis": "at 22° to its shortest bond (to Au)"}, "Au3": {"isomer_shift_mm_per_s": null, "quadrupole_splitting_mm_per_s": -2.2, "Vzz_1e21_V_per_m2": -19.8, "asymmetry": 0.52, "Vzz_axis": "at right angles to c"}}}, "ground_state": {"method": "r²SCAN", "program": "dft", "energy_above_hull_meV_per_atom": 41, "magnetic_order": "none"}, "notes_on_the_results": {"notes": ["The parameters are for atoms at rest. Velocities are for the γ ray of 77.3 keV. The splitting has the sign of eQVzz, for the ground level's tabulated quadrupole moment Q of +547 mb (Stone, IAEA, INDC(NDS)-0833, 2021). A site's number counts its element's sites in the structure's order.", "At Au1 the isomer shift comes out as +0.81 mm/s.", "At Au2 the isomer shift comes out as +0.80 mm/s.", "At Au3 the isomer shift comes out as +0.80 mm/s.", "By Löwdin's projections in the DFT code, Au1's d orbitals hold 9.72 electrons, and dxy + dx²−y² − (dxz + dyz)/2 − dz² is −0.02, with z along the axis of Vzz; Au2's d orbitals hold 9.76 electrons, and dxy + dx²−y² − (dxz + dyz)/2 − dz² is +0.03, with z along the axis of Vzz; Au3's d orbitals hold 9.74 electrons, and dxy + dx²−y² − (dxz + dyz)/2 − dz² is +0.04, with z along the axis of Vzz. These counts move charge from anions to cations, so they compare only between sites with like neighbours, and to about 0.03 electron. A positive imbalance makes Vzz more positive, but uneven p orbitals, which aren't counted, often outweigh it.", "The isomer shift is against a source in Pt, from the density at the nucleus by a straight line that is fitted to the measured shifts of 12 sites. It misses those by nearly a fifth of their range, so the shift isn't given as a value."]}, "run_times": {"this_property": ["r²SCAN single point with electric field gradients (19 atoms, 9×9×9 k-mesh): 42 s on 16 vCPUs (Intel Xeon).", "r²SCAN single point with electric field gradients on a coarser k-mesh as a check (19 atoms, 7×7×7 k-mesh): 1.7 min on 4 vCPUs (Intel Xeon).", "r²SCAN single point (19 atoms, 7×7×7 k-mesh): 62 s on 16 vCPUs (Intel Xeon).", "Together these used 35 vCPU-minutes."]}}